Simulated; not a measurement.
{"formula": "Sr3Si2As4", "space_group": "C2/c", "property": "pair of antisites", "of": {"defect": "As and Si on each other's sites", "charge": 0}, "method": {"name": "r²SCAN+rVV10 supercell, relaxed in a fixed cell", "program": "dft", "known_error": "It wasn't checked against measurement; in our tests larger cells changed it by up to 0.52 eV, and may change it by more where the two atoms aren't neighbours or leave their sites."}, "notes": ["Two nearby atoms of unlike elements, from among As, Si and Sr, were exchanged in a supercell of 72 atoms that repeats every 12.5 Å, and all atoms were relaxed in the fixed cell.", "Only the neutral defect was calculated, though in a crystal with a gap a charged one may cost less.", "An element's sites are numbered in the order in which the structure lists them.", "The remaining notes are on the crystal's structure and ground state.", "The gap in r²SCAN+rVV10 is typically 20 to 30% too narrow, by our tests."], "structure": {"cell": {"a": 9.197, "b": 16.824, "c": 7.373, "beta": 122.49}, "sites": [["Sr", "4e", 0, 0.0582, 0.25], ["Sr", "4e", 0, 0.5655, 0.25], ["Sr", "4e", 0, 0.8136, 0.25], ["Si", "8f", 0.1514, 0.3209, 0.3441], ["As", "8f", 0.245, 0.4334, 0.2523], ["As", "8f", 0.2467, 0.1968, 0.2816]], "relaxed_in": "r²SCAN+rVV10", "starting_structure": "a measured one from the Crystallography Open Database"}, "values": {"energy_to_exchange_two_nearby_atoms_eV": 2.22}, "ground_state": {"method": "r²SCAN+rVV10", "program": "dft", "energy_above_hull_meV_per_atom": 0, "magnetic_order": "none"}, "notes_on_the_results": {"notes": ["The cheapest pair that stays exchanged is As2–Si (2.40 Å), whose exchange takes 2.22 eV.", "The mean distance to the atoms that were nearest to each site goes from 2.41 to 2.37 Å with Si on As2's site (1 As and 1 Si) and from 2.37 to 2.43 Å with As on Si's site (2 Si and 2 As).", "The crystal's gap in r²SCAN+rVV10 is 1.17 eV, and the swap leaves no level deep in it, and no free electrons or holes. Its filled levels lie up to about 0.2 eV above the valence band.", "A learned potential (PET-OMat) gave DFT its first guesses, and found no other low minimum by pushing the atoms around this pair, leaving aside any in which it goes back. Also relaxed: As1–Si (2.33 Å), 0.48 eV higher; As2–Sr3 (5.05 Å), 4.95 eV higher; As2–Sr2 (5.31 Å) from a pushed guess, 5.33 eV higher; As2–Sr1 (5.07 Å) from a pushed guess, 5.36 eV higher; As2–Sr2 (5.31 Å) from its first guess, 5.39 eV higher; As2–Sr1 (5.07 Å) from its first guess, 5.39 eV higher; As2–Sr1 (5.42 Å) from its first guess, 5.39 eV higher; As2–Sr1 (5.42 Å) from a pushed guess, 5.44 eV higher. As1–Sr1 (3.15 Å), As1–Sr1 (3.12 Å), As1–Sr3 (3.10 Å), As2–Sr1 (3.17 Å), As1–Sr2 (3.14 Å), As2–Sr3 (3.31 Å), As1–Sr2 (3.16 Å), As2–Sr3 (3.15 Å), As2–Sr2 (3.31 Å), As1–Sr2 (5.24 Å) and As2–Sr2 (5.19 Å) don't count, since on relaxing one of the two atoms goes back to its own site, or to another site of its element, or a like atom takes the site that it left. As2–Sr3 (5.05 Å), which is much dearer, fails a check, so its own energy is unsure. Of the 36 atoms over 5.1 Å away, it moves 1 by more than the 0.5 Å that is allowed. The largest such move is As's 0.60 Å, so the supercell may be too small for it, or the crystal unstable. Further pairs were relaxed only with that potential, which puts Si–Sr2 (4.27 Å), Si–Sr1 (3.61 Å), Si–Sr2 (4.28 Å) and 6 more higher, though it can misrank them, but can't rule out As1–Sr3 (5.21 Å)."]}, "run_times": {"this_property": ["The learned potential PET-OMat, relaxations of a supercell with an antisite pair, 2 runs (72 atoms): 91 s (11 defect positions) and 98 s (16 defect positions) on 16 vCPUs (AMD EPYC).", "r²SCAN+rVV10 relaxation in a fixed cell, 22 runs (72 atoms, 4 k-points): from 32 s (4 steps) to 4.0 min (38 steps) on 16 vCPUs (AMD EPYC), summing to 39 min.", "r²SCAN+rVV10 single point, 43 runs: from 10 s (18 atoms, 48 k-points) to 65 s (72 atoms, 12 k-points) on 16 vCPUs (AMD EPYC), summing to 34 min.", "r²SCAN+rVV10 single point (18 atoms, 16 k-points): 16 s on 4 vCPUs (AMD EPYC).", "Together these used 20 vCPU-hours.", "Its runs, timed or not, include those on the perfect crystal."]}}